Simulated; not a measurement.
{"formula": "C8H11N3O4", "space_group": "P2_1", "property": "orbital make-up of the electronic states", "method": {"name": "r²SCAN+rVV10, with Löwdin's projections of the states", "program": "our DFT code", "known_error": "In our tests on 61 crystals, our DFT code and VASP agreed within 0.05 eV on a centre and 1 point on a share nine times in ten, but another choice of orbitals often changes a share by 10 to 60% of itself, and typically moves a centre by 0.1 eV, or by 0.3 for an early metal's d and 0.7 for a metal's p."}, "notes": ["Our DFT code projects the states on free atoms' orbitals, made orthogonal by Löwdin's method, and our own script averages over energy, so counts and shares are approximate.", "A shell's centre is the mean energy of the middle 80% of its filled states, over all its element's atoms, and its marks are the means around their 10% and 90% points. Its count includes its share of the bonds, so a formally empty shell has one too.", "Energies are from the valence-band top, and states are counted down to −12 eV. A shell may have gaps between its marks, so its centre is a mean and needn't be a level. Weight in a distant band can pull a mark far out, and the centre too.", "The shares of the highest filled and the lowest empty state are means over any states that are degenerate with them. Those within 0.3 eV can differ, since a flatter band nearby can outweigh that state.", "The rest of the states lies in shells that aren't named, such as most elements' outer s, or in no orbital, as between the atoms.", "The remaining notes are on the crystal's structure and ground state.", "In a crystal of molecules, the gap in r²SCAN+rVV10 was typically 35 to 45% narrower than by G₀W₀ in our tests."], "caution": "Some of these results are doubtful; see the notes after them.", "values": {"filled_shells": {"C 2p": {"electrons_per_atom": 2.5, "centre_eV": -6.07, "lower_mark_eV": -10.0, "upper_mark_eV": -2.0}, "H 1s": {"electrons_per_atom": 0.6, "centre_eV": -7.3, "lower_mark_eV": -10.7, "upper_mark_eV": -4.4}, "O 2p": {"electrons_per_atom": 4.7, "centre_eV": -4.35, "lower_mark_eV": -8.8, "upper_mark_eV": -1.7}, "N 2p": {"electrons_per_atom": 3.9, "centre_eV": -6.13, "lower_mark_eV": -10.4, "upper_mark_eV": -0.8}}, "shares_within_0.3_eV_of_the_valence_band_top_percent": {"N 2p": 56, "C 2p": 39, "O 2p": 2, "the rest": 3}, "shares_within_0.3_eV_of_the_conduction_band_bottom_percent": {"C 2p": 64, "N 2p": 28, "H 1s": 1, "O 2p": 1, "the rest": 6}, "shares_of_the_highest_filled_state_percent": {"N 2p": 57, "C 2p": 38, "O 2p": 2, "the rest": 3}, "shares_of_the_lowest_empty_state_percent": {"C 2p": 66, "N 2p": 24, "O 2p": 2, "H 1s": 1, "the rest": 7}}, "structure": {"cell": {"a": 8.323, "b": 5.181, "c": 10.427, "beta": 102.2}, "sites": [["C", "2a", 0.1182, 0, 0.1978], ["C", "2a", 0.1443, 0.0314, 0.6394], ["C", "2a", 0.216, 0.8011, 0.1423], ["C", "2a", 0.2205, 0.1957, 0.8539], ["C", "2a", 0.2391, 0.2139, 0.5954], ["C", "2a", 0.3057, 0.5961, 0.2347], ["C", "2a", 0.322, 0.3798, 0.8176], ["C", "2a", 0.3321, 0.392, 0.6824], ["H", "2a", 0.0643, 0.8874, 0.7996], ["H", "2a", 0.0717, 0.8891, 0.5765], ["H", "2a", 0.1334, 0.7062, 0.06], ["H", "2a", 0.1823, 0.8097, 0.3538], ["H", "2a", 0.2014, 0.1833, 0.9533], ["H", "2a", 0.2437, 0.2214, 0.4926], ["H", "2a", 0.308, 0.9026, 0.0999], ["H", "2a", 0.3965, 0.5317, 1.0019], ["H", "2a", 0.4183, 0.5796, 0.5412], ["H", "2a", 0.4511, 0.7113, 0.8796], ["H", "2a", 0.493, 0.7049, 0.698], ["O", "2a", 0.048, 0.1763, 0.1288], ["O", "2a", 0.1109, 0.9765, 0.321], ["O", "2a", 0.2852, 0.5908, 0.3521], ["O", "2a", 0.3949, 0.4443, 0.188], ["N", "2a", 0.1372, 0.0245, 0.7666], ["N", "2a", 0.4168, 0.5377, 0.909], ["N", "2a", 0.429, 0.5646, 0.6396]], "relaxed_in": "r²SCAN+rVV10", "starting_structure": "a measured one from the Crystallography Open Database"}, "ground_state": {"method": "r²SCAN+rVV10", "program": "our DFT code", "energy_above_hull_meV_per_atom": 138, "magnetic_order": "none"}, "notes_on_the_results": {"notes": ["What a shell has below the lowest energy that is counted, as in the 2s bands of N, O and F, is left out, so its count can be short. That limit may run through a band here, so the marks and centres of C 2p, H 1s and N 2p may depend on it.", "The remaining notes are on the crystal's structure and ground state.", "Its volume ends 6% smaller than in the measured structure from which it began. The calculation leaves out thermal and zero-point expansion."]}, "run_times": {"this_property": ["Our DFT code, r²SCAN+rVV10 single point with density of states (52 atoms, 45 k-points, 462-point k-mesh for the density of states): 2.6 min on 16 vCPUs (AMD EPYC)."]}}